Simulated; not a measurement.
{"formula": "ScRh", "space_group": "Pm-3m", "property": "relaxed structure and ground state", "method": {"name": "PBEsol", "program": "VASP 6.6.1", "in_general": "The crystal is relaxed with density functional theory in VASP, a plane-wave PAW code, using PBEsol, a GGA functional, with spin. DFT starts from a learned potential's guess (PET-MAD or PET-OMat) where that lies near the starting structure, and from the starting structure too where the guess goes far. A few collinear magnetic orders are tried wherever a moment survives, and the relaxation keeps the starting symmetry unless such an order lowers it. All this is at 0 K, for perfectly ordered crystals, without zero-point energy, spin–orbit coupling, a Hubbard U or long-range dispersion forces. VASP gives the energies, forces and stresses, and our own optimiser moves the atoms and the cell, with the stress corrected for the finite cutoff."}, "values": {"volume_Å3_per_atom": 16.16, "density_g_per_cm3": 7.6, "formation_energy_eV_per_atom": -1.003, "band_gap_eV": 0.0, "magnetic_order": "none"}, "structure": {"cell": {"a": 3.185}, "sites": [["Sc", "1a", 0, 0, 0], ["Rh", "1b", 0.5, 0.5, 0.5]], "relaxed_in": "PBEsol", "starting_structure": "a measured one from the Crystallography Open Database", "before_relaxation": {"space_group": "Pm-3m", "cell": {"a": 3.204}, "sites": [["Sc", "1a", 0, 0, 0], ["Rh", "1b", 0.5, 0.5, 0.5]]}}, "measured": ["Measured at an unlisted temperature: a = 3.204 Å (Dwight et al., Acta Crystallographica 18, 835, 1965; COD 2310892). The relaxed volume is 1.8% smaller."], "notes_on_the_results": {"notes": ["Relaxed ScRh: space group Pm-3m, 2 atoms in the primitive cell, 16.16 Å³ per atom, 7.60 g/cm³", "Neighbours: Sc has 8 Rh at 2.76 Å and 6 Sc at 3.19 Å. Rh has 8 Sc at 2.76 Å and 6 Rh at 3.19 Å.", "Formation energy: −1.003 eV per atom, from hcp Sc (space group P6_3/mmc) and fcc Rh (space group Fm-3m).", "Magnetism: no moments. No lower state came from starting with parallel spins.", "Band gap (PBEsol): none, so it is a metal. Its electrons could fill whole bands, but these overlap the next by at least 1.11 eV. The density of states at the Fermi level, averaged over about 0.1 eV, is 0.30 per eV per atom."]}, "run_times": {"this_calculation": ["VASP, PBEsol single point, 3 runs (2 atoms, light settings): from 8 s (1,372 k-points) to 15 s (1,372 k-points, spin-polarised) on 16 vCPUs (Intel Xeon), summing to 34 s.", "The learned potential PET-OMat, finite-difference Hessian to precondition DFT's relaxation, 2 runs (2 atoms): 9 s each on 4 vCPUs (AMD EPYC).", "VASP, PBEsol relaxation, 2 runs (2 atoms): 15 s (1,372 k-points, 2 steps) and 29 s (3,456 k-points, 3 steps) on 16 vCPUs.", "VASP, PBEsol single point with band energies (2 atoms, 1,372 k-points, bands at 140 k-points): 14 s on 16 vCPUs (Intel Xeon).", "Together these used 26 vCPU-minutes."]}}